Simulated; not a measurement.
{"formula": "K3OI", "space_group": "Pm-3m", "property": "point defect", "of": {"defect": "interstitial O"}, "method": {"name": "HSE06 supercell at one k-point, with the atoms held where r²SCAN+rVV10 left them after a search in PBEsol, and corrected for its size", "program": "VASP 6.6.1, with our DFT code for the band gap and the permittivities, and pydefect 0.10.1 for the correction"}, "notes": ["Charges from 0 to −2 were calculated, in a supercell of 50 atoms whose images lie 11.7 Å apart. There, at one mean-value k-point, away from Γ, VASP relaxed ten defect structures with PBEsol, and then, with r²SCAN+rVV10, the best at each charge that the defect held. A relaxation stops, often at its first step in the second functional, once it is predicted to gain under 4 meV more in the first or 8 meV in the second, and that gain is counted. One that runs out of steps may have up to 50 meV left. The size correction (after Kumagai and Oba) uses a static permittivity of 7.8.", "VASP then ran HSE06 on three of the defect's structures and on the perfect cell, with the atoms held. Those are the states that were stable in r²SCAN or might become so, and the hybrid hasn't tested any other charge. The valence-band top is the perfect cell's highest level, moved by r²SCAN's step from its k-point to the true top, and the gap of 2.4 eV is HSE06's by our DFT code. These values leave out spin–orbit coupling, which hardly changes the ground state's gap.", "Each charge's spin was chosen at a k-point that splits degenerate levels, and in PBEsol unless another came close there, so a higher one may be the true one. Only its likeliest places were calculated, so a lower one may have been missed. Only the nearest neighbours are listed, so longer bonds may be left out.", "The remaining notes are on the crystal's structure and ground state.", "The gap in r²SCAN+rVV10 is typically 20 to 30% too narrow, by our tests."], "caution": "Some of these results are doubtful; see the notes after them.", "values": {"host_band_gap_eV": 2.37, "stable_charges": [0, -1, -2], "further_charges_may_be_stable": true, "transition_levels": [{"charges": "0/-1", "above_valence_band_eV": 2.04, "below_conduction_band_eV": 0.33}, {"charges": "-1/-2", "above_valence_band_eV": 2.25, "below_conduction_band_eV": 0.13}]}, "structure": {"cell": {"a": 5.25}, "sites": [["K", "3c", 0, 0.5, 0.5], ["O", "1b", 0.5, 0.5, 0.5], ["I", "1a", 0, 0, 0]], "relaxed_in": "r²SCAN+rVV10", "starting_structure": "a measured one from the Crystallography Open Database"}, "ground_state": {"method": "r²SCAN+rVV10", "program": "our DFT code", "energy_above_hull_meV_per_atom": 0, "magnetic_order": "none"}, "notes_on_the_results": {"notes": ["As the Fermi level rises through the gap, the defect's charge goes from 0 to −1, then −2. (0/−1) lies 2.04 eV above the valence-band top and 0.33 eV below the conduction-band bottom. (−1/−2) lies 2.25 eV above the valence-band top and 0.13 eV below the conduction-band bottom. No positive state was found to be stable in the gap.", "Counting from the valence-band top, the study from r²SCAN+rVV10's energies, in the same gap, has (0/−1) at 1.84 eV; (−1/−2) at 2.11 eV.", "At a charge of −2, it has 5 K at 2.44 to 2.86 Å and 1 I at 2.94 Å, and one I atom has moved 1.0 Å away from it. At a charge of −1, with one unpaired electron and 82% of the atoms' spin on one O, it has 4 K at 2.55 to 2.77 Å and 1 I at 2.56 Å, and one I atom has moved 0.7 Å away from it. At a charge of 0, it has 1 O at 1.48 Å, and one O atom has moved 0.7 Å away from it.", "At a charge of 0, HSE06 leaves a force of 1.1 eV/Å, net of any in the perfect cell, on an atom, so that state might gain up to some tenths of an eV by relaxing.", "No run was made at a positive charge, since the search stops where PBEsol shows no level of the defect's own for more holes, so such a state isn't ruled out. That near the conduction-band bottom, and at so high a charge, (−1/−2) may not lie in the gap at all, given the error of the correction for the cell's size.", "The charge −1 is stable by only 0.10 eV, which is within this method's error, so it may not be stable at all.", "The remaining notes are on the crystal's structure and ground state.", "Learned potentials relaxed some other structures of this formula and put them higher, and DFT didn't calculate them, so one may still be lower."], "on_the_method": {"known_error": "This sort of defect wasn't checked systematically, but donors' levels deeper than 0.1 eV were 0.3 eV from measured ones on average, and anion vacancies' 0.5 eV."}}, "run_times": {"this_property": ["Our DFT code, r²SCAN single point, 2 runs (5 atoms): 5 s (54 k-points) and 5 s (256 k-points) on 4 vCPUs (AMD EPYC).", "Our DFT code, r²SCAN single point with band energies, 2 runs (5 atoms, 54 k-points): 5 s (bands at 2 k-points) and 7 s (bands at 36 k-points) on 4 vCPUs (AMD EPYC).", "Our DFT code, HSE06 single point (5 atoms, 54 k-points): 9 s on 16 vCPUs (AMD EPYC).", "Our DFT code, r²SCAN single point with band energies (5 atoms, 128 k-points, bands at 4 k-points): 6 s on 4 vCPUs (AMD EPYC).", "Our DFT code, r²SCAN DFPT Γ-point phonons, permittivity and Born charges with their ground state (5 atoms, 5×5×5 k-mesh, further k-points of its own for the field's response): 32 s on 4 vCPUs (AMD EPYC).", "pydefect, finite-size charge corrections, 8 runs: 1 to 3 s each on 4 vCPUs (AMD EPYC), summing to 19 s.", "Its runs, timed or not, include those on the perfect crystal, and the semilocal search for the defect's structures."]}}